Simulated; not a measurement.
{"material": "amorphous SiO₂/largely crystalline HfO₂ with an oxide layer of Ac, at 10.9×10¹⁴ cations/cm²", "family": "thinner and thicker dipole layers between amorphous silica and largely crystalline hafnia", "design": {"dopant": "Ac", "codopant": null, "share": 50, "cations": 12}, "added_cations_1e14_per_cm2": {"Ac": 10.88}, "method": "Learned potentials made this structure. NEP89 quenched the two films, and PET-MAD relaxed them, and then, with every mass set to 25 u, melted the middle of the stack at 5000 K, held it at 3200 K for 4.5 ps, cooled it to 1400 K in 9 ps and then to 100 K, and relaxed it. r²SCAN at 500 eV (PAW, Γ point, dipole correction) then relaxed it for up to 12 steps, towards 0.12 eV/Å. Atoms tagged 0 stayed where the potentials put them, and those tagged 2 moved as one body. The undoped stacks' and crystalline oxides' values were calculated beforehand in the DFT code, with the same PAW files. A threshold shift is the vacuum step of a blank, which is the same stack with a layer of HfO₂, less this stack's. The blank's layer has as many cations as this one. What HSE06 adds to the blank is taken from a blank with eight. No cell was tested for whether bonds still join the silica to the hafnia.", "check_against_measurements": "At this dose the method failed its check. With La, Al and Y, mean shifts from the blank were 0.37 V off, where predicting no shift gives 0.29, though the three came out in the measured order. From the stack with no layer, which wasn't the check's zero, they were 0.20 V off. The measured values were interpolated or scaled from other doses, and the other elements and quantities are unchecked at this one. No measured shift was compared for Ac.", "limits": "There is no silicon channel, gate metal or fixed charge, and the layer was put at the interface by hand. The potentials have no explicit long-range electrostatics. PET-MAD's energies favour large dipoles more than r²SCAN's do, so it probably exaggerates differences between layers. The slab's free faces can set its gap. The melt's height is fixed by an assumed volume for each oxide, which the added thickness mostly repeats.", "note": "This is one small glass. Its step scatters from glass to glass by 0.6 to 1.2 V, depending on the layer, so only the mean of many is a prediction. A state's shares are as the DFT code divides it among the atoms, and another division would give other shares.", "zero_of_the_shifts": "The blank only adds HfO₂ to HfO₂, which should shift nothing, yet its vacuum step lies 0.41 ± 0.05 V from that of the stack with no layer, for an unknown cause. So the zero of these shifts is unsure by about that much, and those from the blank were mostly more negative than the measured ones.", "threshold_shift_of_all_cells_V": {"mean": -0.761, "standard_error": 0.081, "cells": 127, "mean_from_the_stack_with_no_layer": -0.349}, "r2SCAN": {"vacuum_step_hafnia_less_silica_eV": -1.164, "slab_gap_eV": 2.987, "highest_filled_state_shares": {"Si": 0.0, "O": 0.94, "Hf": 0.0, "Ac": 0.05}, "lowest_empty_state_shares": {"Si": 0.0, "O": 0.44, "Hf": 0.55, "Ac": 0.0}, "threshold_shift_V": -0.265, "largest_force_left_eV_per_angstrom": 0.062, "dopants": {"Ac": {"effective_coordination_number": 6.24, "oxygen_bond_angstrom": 2.557, "share_of_its_oxygens_on_Si": 0.45, "share_of_its_oxygens_on_Hf": 0.55}}, "Si_O_Si_bridges": 40, "oxygens_on_one_Si": 16, "O_O_bonds": 0}, "structure_from_the_learned_potentials": {"cell_angstrom": [10.5, 10.5, 32.0], "elements": "Si Si O O O Si O Si Si O O Si O O Si O O O O O O Si O O Si Si Si Si O O O Si O O O O Si O Si O O O O O Si O O O Si O O Si O Si O O Si O O O Si O Si O O O O O Si O Si O O O O Hf O Hf O Hf O O Hf O Hf Hf O O Hf O O O Hf O Hf O Hf O O O Hf O Hf O Hf Hf O Hf O O O O O O O O O O O O Hf O O O O Hf Hf O O Hf O O O Hf Hf Hf O Hf O O Hf O O O O Ac Ac O O Ac O Ac O Ac O O Ac O Ac O O O O Ac O Ac Ac O O Ac O Ac O O", "tags": "011011000100011110110110101111011001110111111100100100111010000011000100212111112222122221121212211111221112212111212121221212121222212221112211111111111111111111111111111111", "positions_angstrom": [[5.265, 9.789, 6.487], [7.489, 5.809, 9.55], [1.907, 3.917, 16.818], [4.364, 3.748, 6.892], [8.688, 5.543, 10.647], [2.267, 5.588, 12.117], [2.082, 4.79, 7.543], [4.171, 7.804, 8.501], [0.012, 1.104, 7.214], [2.086, 6.452, 13.549], [4.382, 6.175, 8.22], [0.307, 8.926, 6.223], [2.952, 1.602, 7.697], [3.608, 2.51, 18.238], [9.235, 9.543, 11.229], [5.302, 4.119, 11.112], [7.115, 2.304, 10.726], [5.263, 8.869, 7.865], [10.09, 3.59, 11.598], [2.239, 1.39, 16.097], [6.665, 4.502, 9.013], [3.29, 9.564, 10.916], [1.792, 2.924, 9.456], [0.81, 10.486, 6.326], [2.256, 2.419, 17.319], [8.231, 9.89, 6.46], [2.998, 6.811, 14.9], [5.193, 5.744, 11.43], [0.864, 5.821, 11.237], [1.938, 8.932, 11.626], [0.596, 0.721, 8.712], [7.426, 1.377, 12.006], [6.187, 1.182, 13.015], [3.448, 6.298, 5.851], [4.139, 8.991, 5.561], [10.456, 0.122, 11.341], [0.779, 9.682, 12.451], [7.834, 10.321, 11.547], [2.056, 1.378, 9.03], [2.419, 4.068, 12.506], [9.184, 8.458, 10.049], [1.918, 7.342, 16.032], [6.253, 6.546, 10.384], [8.029, 0.552, 17.798], [10.18, 4.862, 10.598], [4.31, 9.964, 12.055], [1.498, 8.148, 5.432], [10.365, 4.466, 9.019], [9.558, 3.352, 13.119], [6.758, 9.815, 5.801], [2.825, 8.132, 7.642], [6.073, 3.292, 9.928], [8.307, 6.558, 8.312], [2.994, 7.885, 6.035], [3.903, 8.381, 9.982], [2.816, 0.444, 10.122], [5.658, 1.564, 14.543], [8.932, 0.849, 6.851], [3.595, 6.102, 11.315], [9.318, 9.075, 5.533], [3.603, 5.219, 7.112], [0.397, 2.699, 7.104], [4.455, 2.186, 7.499], [5.073, 0.924, 6.662], [8.768, 4.608, 13.751], [4.858, 0.247, 15.034], [5.297, 2.321, 8.898], [10.45, 8.149, 7.641], [1.056, 3.74, 8.212], [5.689, 6.175, 12.893], [9.045, 8.014, 8.47], [8.076, 9.159, 7.893], [2.108, 5.551, 26.509], [8.817, 4.296, 22.86], [9.104, 5.55, 26.505], [0.04, 4.436, 17.572], [8.398, 1.325, 21.866], [4.196, 4.659, 21.654], [3.781, 8.299, 20.608], [7.066, 10.423, 22.182], [9.097, 2.741, 26.565], [2.103, 0.3, 26.515], [0.355, 1.592, 26.143], [0.359, 0.338, 24.559], [7.53, 6.87, 22.91], [9.11, 9.43, 25.045], [9.109, 0.302, 26.516], [0.354, 3.065, 24.756], [3.856, 6.84, 26.141], [5.048, 10.067, 17.989], [0.612, 2.745, 21.145], [5.606, 7.99, 26.568], [3.884, 7.76, 22.613], [5.601, 0.3, 26.501], [0.43, 7.627, 17.639], [7.364, 0.333, 24.558], [2.107, 4.178, 25.037], [8.524, 6.534, 21.251], [2.891, 6.093, 22.214], [7.391, 7.022, 15.128], [5.391, 9.042, 19.633], [5.776, 4.248, 22.877], [9.101, 4.176, 25.039], [7.342, 5.587, 24.559], [2.274, 2.43, 20.267], [4.121, 0.718, 22.36], [10.441, 10.09, 20.36], [5.599, 4.18, 25.041], [2.108, 2.742, 26.566], [9.674, 4.42, 19.379], [2.106, 7.992, 26.567], [7.322, 9.227, 20.408], [5.435, 0.295, 20.791], [5.16, 5.158, 20.07], [7.36, 8.311, 24.756], [1.813, 8.883, 18.531], [5.601, 5.548, 26.519], [8.484, 8.805, 22.688], [3.844, 0.331, 24.554], [1.149, 2.068, 18.482], [5.607, 9.422, 25.038], [5.598, 2.74, 26.566], [2.787, 0.513, 20.709], [3.857, 8.307, 24.748], [5.371, 9.411, 22.962], [3.851, 1.591, 26.135], [7.326, 3.042, 22.272], [3.853, 3.055, 24.74], [3.581, 2.667, 21.912], [7.355, 6.84, 26.143], [0.359, 8.311, 24.746], [0.36, 5.588, 24.554], [7.348, 3.06, 24.746], [1.795, 9.235, 20.559], [0.359, 6.844, 26.137], [2.108, 9.428, 25.039], [3.86, 5.584, 24.557], [9.277, 8.468, 20.68], [9.948, 8.748, 16.232], [7.218, 3.166, 20.25], [7.352, 1.594, 26.137], [9.111, 7.99, 26.568], [5.938, 7.462, 18.508], [5.922, 1.571, 22.824], [0.612, 7.678, 21.104], [2.475, 2.092, 13.574], [3.669, 5.45, 18.114], [7.608, 9.871, 14.836], [8.573, 2.013, 12.96], [9.62, 6.86, 14.405], [5.724, 6.911, 22.297], [7.558, 8.776, 16.951], [1.25, 5.986, 18.478], [9.239, 1.05, 15.527], [0.18, 2.776, 14.118], [2.564, 9.338, 22.718], [5.904, 8.828, 13.422], [9.797, 5.992, 16.643], [6.066, 1.992, 18.001], [9.219, 7.746, 18.786], [1.197, 10.377, 13.806], [4.656, 2.824, 14.388], [3.935, 5.664, 15.533], [7.367, 5.476, 19.139], [9.34, 2.938, 17.083], [3.151, 9.673, 16.406], [0.357, 5.194, 21.418], [9.867, 8.702, 12.561], [6.828, 2.097, 15.541], [6.242, 4.835, 14.937], [2.651, 4.386, 20.193], [9.378, 1.79, 19.599], [3.936, 8.129, 14.668], [6.03, 4.389, 17.389]]}, "structure_after_r2SCAN": {"cell_angstrom": [10.5, 10.5, 32.0], "elements": "Si Si O O O Si O Si Si O O Si O O Si O O O O O O Si O O Si Si Si Si O O O Si O O O O Si O Si O O O O O Si O O O Si O O Si O Si O O Si O O O Si O Si O O O O O Si O Si O O O O Hf O Hf O Hf O O Hf O Hf Hf O O Hf O O O Hf O Hf O Hf O O O Hf O Hf O Hf Hf O Hf O O O O O O O O O O O O Hf O O O O Hf Hf O O Hf O O O Hf Hf Hf O Hf O O Hf O O O O Ac Ac O O Ac O Ac O Ac O O Ac O Ac O O O O Ac O Ac Ac O O Ac O Ac O O", "tags": "011011000100011110110110101111011001110111111100100100111010000011000100212111112222122221121212211111221112212111212121221212121222212221112211111111111111111111111111111111", "positions_angstrom": [[5.265, 9.789, 6.487], [7.484, 5.807, 9.551], [1.942, 3.614, 16.724], [4.364, 3.748, 6.892], [8.666, 5.506, 10.645], [2.276, 5.406, 12.024], [2.082, 4.79, 7.543], [4.171, 7.804, 8.501], [0.012, 1.104, 7.214], [2.142, 6.236, 13.463], [4.382, 6.175, 8.22], [0.307, 8.926, 6.223], [2.952, 1.602, 7.697], [3.641, 2.105, 18.067], [9.26, 9.482, 11.195], [5.334, 4.064, 11.092], [7.16, 2.25, 10.648], [5.263, 8.869, 7.865], [10.055, 3.439, 11.469], [2.212, 1.134, 15.894], [6.665, 4.502, 9.013], [3.232, 9.521, 10.91], [1.808, 2.926, 9.435], [0.81, 10.486, 6.326], [2.278, 2.098, 17.163], [8.231, 9.89, 6.46], [3.06, 6.563, 14.812], [5.148, 5.686, 11.365], [0.823, 5.723, 11.252], [1.877, 8.78, 11.472], [0.596, 0.721, 8.712], [7.441, 1.255, 11.89], [6.186, 0.994, 12.847], [3.448, 6.298, 5.851], [4.139, 8.991, 5.561], [10.488, 0.04, 11.36], [0.781, 9.494, 12.413], [7.836, 10.231, 11.355], [2.056, 1.378, 9.03], [2.453, 3.87, 12.303], [9.238, 8.396, 10.022], [1.969, 7.037, 15.959], [6.231, 6.537, 10.355], [8.085, 0.187, 17.621], [10.144, 4.789, 10.601], [4.114, 9.978, 12.13], [1.498, 8.148, 5.432], [10.365, 4.466, 9.019], [9.599, 3.145, 13.013], [6.758, 9.815, 5.801], [2.825, 8.132, 7.642], [6.113, 3.266, 9.916], [8.307, 6.558, 8.312], [2.994, 7.885, 6.035], [3.953, 8.388, 9.981], [2.79, 0.411, 10.098], [5.719, 1.37, 14.401], [8.932, 0.849, 6.851], [3.55, 5.987, 11.155], [9.318, 9.075, 5.533], [3.603, 5.219, 7.112], [0.397, 2.699, 7.104], [4.455, 2.186, 7.499], [5.073, 0.924, 6.662], [8.799, 4.395, 13.631], [4.924, 0.086, 14.97], [5.297, 2.321, 8.898], [10.45, 8.149, 7.641], [1.056, 3.74, 8.212], [5.591, 6.104, 12.829], [9.045, 8.014, 8.47], [8.076, 9.159, 7.893], [2.098, 4.956, 26.336], [8.799, 3.784, 22.712], [9.094, 4.956, 26.333], [0.068, 4.114, 17.431], [8.378, 0.83, 21.718], [4.223, 4.233, 21.507], [3.755, 7.875, 20.408], [7.058, 9.927, 22.031], [9.087, 2.146, 26.392], [2.093, -0.295, 26.342], [0.345, 0.997, 25.97], [0.349, -0.256, 24.387], [7.538, 6.316, 22.743], [9.1, 8.835, 24.873], [9.099, -0.293, 26.344], [0.344, 2.47, 24.584], [3.846, 6.246, 25.968], [5.084, 9.691, 17.841], [0.686, 2.305, 20.975], [5.595, 7.395, 26.396], [3.874, 7.338, 22.361], [5.591, -0.295, 26.329], [0.447, 7.276, 17.498], [7.354, -0.262, 24.386], [2.097, 3.583, 24.865], [8.525, 6.073, 21.084], [2.894, 5.653, 22.092], [7.437, 6.801, 14.953], [5.383, 8.63, 19.446], [5.778, 3.721, 22.741], [9.091, 3.581, 24.867], [7.332, 4.992, 24.386], [2.338, 2.004, 20.091], [4.133, 0.294, 22.215], [10.394, 9.666, 20.234], [5.589, 3.585, 24.869], [2.098, 2.148, 26.393], [9.702, 4.02, 19.235], [2.096, 7.398, 26.394], [7.302, 8.764, 20.254], [5.408, -0.178, 20.689], [5.209, 4.743, 19.963], [7.35, 7.716, 24.584], [1.8, 8.569, 18.39], [5.591, 4.953, 26.347], [8.466, 8.292, 22.561], [3.834, -0.264, 24.381], [1.202, 1.657, 18.326], [5.597, 8.827, 24.865], [5.588, 2.146, 26.393], [2.771, 0.082, 20.621], [3.847, 7.712, 24.576], [5.361, 8.905, 22.816], [3.841, 0.996, 25.962], [7.325, 2.545, 22.062], [3.843, 2.46, 24.568], [3.64, 2.229, 21.752], [7.345, 6.245, 25.97], [0.349, 7.716, 24.574], [0.35, 4.993, 24.381], [7.338, 2.466, 24.574], [1.739, 8.848, 20.398], [0.349, 6.249, 25.964], [2.098, 8.834, 24.867], [3.85, 4.989, 24.384], [9.26, 8.028, 20.524], [10.001, 8.433, 16.102], [7.237, 2.718, 20.079], [7.341, 0.999, 25.964], [9.101, 7.396, 26.396], [5.862, 7.036, 18.345], [5.933, 1.074, 22.712], [0.596, 7.274, 20.964], [2.567, 1.842, 13.407], [3.729, 5.127, 17.962], [7.646, 9.631, 14.659], [8.6, 1.821, 12.846], [9.698, 6.654, 14.274], [5.72, 6.4, 22.204], [7.556, 8.438, 16.8], [1.239, 5.65, 18.411], [9.331, 0.729, 15.362], [0.246, 2.542, 13.949], [2.507, 8.828, 22.597], [5.916, 8.672, 13.324], [9.839, 5.665, 16.49], [6.11, 1.64, 17.734], [9.206, 7.384, 18.629], [1.232, 10.081, 13.796], [4.711, 2.624, 14.242], [3.979, 5.396, 15.411], [7.401, 5.091, 18.957], [9.406, 2.601, 16.94], [3.12, 9.432, 16.276], [0.445, 4.791, 21.179], [9.846, 8.573, 12.485], [6.932, 1.902, 15.328], [6.302, 4.605, 14.78], [2.692, 3.966, 20.068], [9.416, 1.388, 19.404], [3.966, 7.899, 14.595], [6.021, 4.077, 17.223]]}, "run_times": ["melt and quench of 2 cells with the learned potential PET-MAD, 64 runs (174 atoms): 2,699 to 5,147 s each on 4 vCPUs (AMD EPYC, Intel Xeon).", "r²SCAN relaxation, 128 runs (174 atoms): 419 to 4,135 s each on 16 vCPUs (AMD EPYC, Intel Xeon).", "a step, with no result as it stopped with an error, 8 runs: 7 to 9 s each on 16 vCPUs (AMD EPYC, Intel Xeon)."]}